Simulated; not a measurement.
{"reaction": "Hf(iBu)Cl3 → HfCl3 + iBu", "what": "Loss of iBu from trichloro(isobutyl)hafnium as a radical, in the gas", "ligands": {"iBu": "isobutyl"}, "about": "Each species is calculated as one uncharged molecule in vacuum, in its lowest form found, whatever its form in a real solid, liquid or vapour. Molecules are chosen to fill series, and some have never been made.", "series": ["Loss of iBu from M(iBu)Cl3 as a radical, in the gas", "Loss of X from HfCl3X as a radical, in the gas", "Loss of iBu from Hf(iBu)Z3 as a radical, in the gas"], "method": {"program": "The DFT code, in Gaussian basis sets, with all electrons and scalar relativity (X2C).", "structures": "Shapes, conformers and spins were searched with the learned potential OrbMol-v2. The lowest few of each spin were then relaxed in PBE0-D3(BJ), which also gave the harmonic vibrations. That used x2c-TZVPPall on C and H, and the energies' basis on other atoms.", "energies": "Single points on those structures, each with a search for lower electronic states, in x2c-TZVPPall (quadruple zeta from K on) with added diffuse functions, and with no counterpoise correction. Open shells are unrestricted, and so is a singlet where that lowers it. Each species has the spin that is lowest in ωB97M-V, which is the main method. ωB97M(2) is a double hybrid. Its second-order term can fail badly for a partly filled d shell, above all in the first row.", "CCSD(T)": "On restricted Hartree–Fock orbitals, in x2c-TZVPPall, plus MP2's change on going to x2c-QZVPPall with added diffuse functions. Hf to Hg instead have cc-pwCVTZ-PP and cc-pwCVQZ-PP, with core potentials. The valence is correlated, with any shells just under it, and the rest is frozen. It isn't extrapolated to a complete basis.", "thermal_terms": "An ideal gas at 1 bar, of rigid rotors with PBE0-D3(BJ)'s unscaled harmonic vibrations. The entropy of modes under about 100 cm⁻¹ is damped by Grimme's formula. Only one conformer counts, so entropies and free energies of floppy molecules are rough. All the methods share these terms, and the spin–orbit shift.", "charges_and_bond_orders": "Intrinsic charges and spin populations come from the DFT code's own form of intrinsic atomic orbitals, and bond orders are Wiberg–Mayer indices in similar orbitals.", "spin_orbit_coupling": "Its shift is that of self-consistent two-component PBE0, in a triple-zeta basis with spin–orbit core potentials on heavy atoms. A light degenerate radical has its first-order lowering instead, and a free F, Cl or Br atom has its hydride's shift plus that lowering (an atom's from the DFT code's built-in PBE atom)."}, "check_against_measurements": "This reaction counts as unchecked, as the check had too few cases like it. On 30 measured transition metals' bond enthalpies (nearly all to F, Cl or methyl, and none of them to Zr or Hf), ωB97M-V is off by a mean of 18 kJ/mol (4.8%), and passes the marks that were set beforehand.", "check_of_the_search": "Of 139 random reactions that were searched again, with 2.5 times the effort and other random starts, 0 of 263 species and 2 of 32 saddles came out over 4 kJ/mol lower. The largest fall in a barrier was 41 kJ/mol (13%). The reaction enthalpies moved by a mean of 0.1 kJ/mol (0.04%). That leaves out 1 whose repeat hadn't ended.", "products_less_reactants": {"enthalpy_at_298_K_kJ_per_mol": {"ωB97M-V": 310.8, "PBE0-D3(BJ)": 299.9, "r²SCAN-D4": 288.9, "ωB97M(2)": 315.7, "CCSD(T)": 309.9}, "agreement": "The 5 values agree on its sign. They span 27 kJ/mol, or 9% of ωB97M-V's.", "its_parts_kJ_per_mol": {"ωB97M-V electronic energy": 319.9, "spin–orbit shift": -0.4, "PBE0-D3(BJ) zero-point energy": -10.0, "heating to 298 K": 1.4}, "PBE0-D3(BJ)_entropy_at_298_K_J_per_mol_K": 190, "ωB97M-V_Gibbs_energy_at_1_bar_kJ_per_mol": {"298 K": 254, "500 K": 214, "700 K": 174}, "D3(BJ)_dispersion's_part_of_PBE0's_value_kJ_per_mol": 19.3}, "the_broken_bond_in_PBE0-D3(BJ)": {"ligand": "iBu", "distances_Å": {"Hf–C": 2.15}, "bond_order": 0.89, "relaxed_force_constant_N_per_m": 232, "ligand's_intrinsic_charge_e": -0.25, "ligand's_Bader_charge_e": -0.45, "electronic_energy_to_part_the_unrelaxed_fragments_kJ_per_mol": 364, "their_relaxation_afterwards_kJ_per_mol": {"the rest": -20, "the ligand": -35}}, "ceilings_on_the_rate": {"method": "A rough ceiling, as no path was searched: the equilibrium constant, times the rate at which the two products would rejoin if every collision of hard spheres 5 Å across did so, and at most kT/h. A barrier to rejoining, a change of spin or the need to line up makes the real rate lower, perhaps by powers of ten. It's the forward rate alone, in the high-pressure limit, so a small molecule at a reactor's pressure can be far slower, and a surface far faster. The rates aren't checked against measurements, and an error of 10 kJ/mol changes one 8-fold at 300 °C. The methods share their entropies, whose error can be tenfold too, and isn't in the spread.", "200 °C": {"log10_of_the_rate_per_s": {"ωB97M-V": -14.5, "PBE0-D3(BJ)": -13.3, "r²SCAN-D4": -12.1, "ωB97M(2)": -15.0, "CCSD(T)": -14.4}, "spread_across_methods_in_powers_of_ten": 3.0, "in_ωB97M-V": {"set_by": "the products' parting", "ΔH_kJ_per_mol": 309, "log10_of_the_prefactor_of_exp(−ΔH/RT)_per_s": 19.7}}, "300 °C": {"log10_of_the_rate_per_s": {"ωB97M-V": -8.5, "PBE0-D3(BJ)": -7.5, "r²SCAN-D4": -6.5, "ωB97M(2)": -8.9, "CCSD(T)": -8.4}, "spread_across_methods_in_powers_of_ten": 2.4, "in_ωB97M-V": {"set_by": "the products' parting", "ΔH_kJ_per_mol": 308, "log10_of_the_prefactor_of_exp(−ΔH/RT)_per_s": 19.6}}, "400 °C": {"log10_of_the_rate_per_s": {"ωB97M-V": -4.3, "PBE0-D3(BJ)": -3.4, "r²SCAN-D4": -2.6, "ωB97M(2)": -4.6, "CCSD(T)": -4.2}, "spread_across_methods_in_powers_of_ten": 2.1, "in_ωB97M-V": {"set_by": "the products' parting", "ΔH_kJ_per_mol": 307, "log10_of_the_prefactor_of_exp(−ΔH/RT)_per_s": 19.6}}}, "species": [{"species": "Hf(iBu)Cl3", "name": "trichloro(isobutyl)hafnium", "formula": "C4H9Cl3Hf", "spin": "singlet", "starts_relaxed": {"by the learned potential": 24, "by DFT, until clearly higher": 3}, "in_PBE0-D3(BJ)": {"bonds_to_the_centre": [{"ligand": "iBu", "count": 1, "distances_Å": {"Hf–C": 2.15}, "bond_order": 0.89, "relaxed_force_constant_N_per_m": 232, "ligand's_intrinsic_charge_e": -0.25}, {"ligand": "Cl", "count": 1, "distances_Å": {"Hf–Cl": 2.313}, "bond_order": 1.08, "relaxed_force_constant_N_per_m": 250, "ligand's_intrinsic_charge_e": -0.31}, {"ligand": "Cl", "count": 2, "distances_Å": {"Hf–Cl": 2.327}, "bond_order": 1.02, "relaxed_force_constant_N_per_m": 235, "ligand's_intrinsic_charge_e": -0.35}], "angles_degrees": {"C–Hf–Cl": [106, 107], "Cl–Hf–Cl": [110, 117]}, "centre's_charge_e": {"intrinsic": 1.26, "Bader": 2.36}, "dipole_moment_D": 2.56, "highest_filled_level_eV": -7.78, "orbital_gap_eV": 6.14, "zero_point_energy_kJ_per_mol": 324.5, "entropy_at_298_K_J_per_mol_K": 471, "strongest_harmonic_infrared_bands_[cm⁻¹,km/mol]": [[373, 66], [383, 85], [2750, 102], [3046, 48], [3128, 40]], "atoms_Å": "Hf 0.000 0.000 0.000; C -3.440 -1.645 0.030; C -2.132 -1.545 0.800; C -2.174 -2.314 2.112; C -0.922 -1.941 -0.063; H -3.629 -2.686 -0.240; H -3.405 -1.056 -0.888; H -4.280 -1.288 0.629; H -2.062 -0.467 1.104; H -1.241 -2.198 2.668; H -2.991 -1.969 2.748; H -2.321 -3.377 1.910; H -1.212 -2.265 -1.065; H -0.325 -2.734 0.394; Cl 1.948 -0.163 -1.237; Cl -1.471 1.471 -1.043; Cl 0.519 0.421 2.230"}}, {"species": "HfCl3", "name": "hafnium trichloride", "formula": "Cl3Hf", "spin": "doublet", "⟨S²⟩_in_ωB97M-V": 0.751, "starts_relaxed": {"by the learned potential": 16, "by DFT, until clearly higher": 5}, "in_PBE0-D3(BJ)": {"bonds_to_the_centre": [{"ligand": "Cl", "count": 3, "distances_Å": {"Hf–Cl": 2.307}, "bond_order": 1.06, "relaxed_force_constant_N_per_m": 251, "ligand's_intrinsic_charge_e": -0.33}], "angles_degrees": {"Cl–Hf–Cl": [120]}, "centre's_charge_e": {"intrinsic": 1.0, "Bader": 1.93}, "centre's_intrinsic_spin_population": 1.05, "dipole_moment_D": 0.0, "highest_filled_level_eV": -6.13, "orbital_gap_eV": 3.63, "zero_point_energy_kJ_per_mol": 8.3, "entropy_at_298_K_J_per_mol_K": 347, "strongest_harmonic_infrared_bands_[cm⁻¹,km/mol]": [[393, 173]], "atoms_Å": "Hf 0.000 0.000 0.000; Cl 0.525 -2.243 0.124; Cl -2.089 0.659 -0.722; Cl 1.567 1.585 0.594"}}, {"species": "iBu", "name": "isobutyl radical", "formula": "C4H9", "smiles": "[CH2]C(C)C", "spin": "doublet", "⟨S²⟩_in_ωB97M-V": 0.753}], "run_times": ["search over shapes, conformers and spins, with the learned potential OrbMol-v2, 3 runs (4 to 17 atoms): 13 to 83 s each on 4 vCPUs (AMD EPYC).", "PBE0-D3(BJ) relaxations and vibrations, in the DFT code (17 atoms): 656 s on 8 vCPUs (AMD EPYC).", "single points in four functionals, with PBE0's charges and bond orders, in the DFT code (17 atoms): 204 s on 8 vCPUs (AMD EPYC).", "PBE0-D3(BJ) relaxations and vibrations, in the DFT code, 2 runs (4 to 13 atoms): 43 to 500 s each on 4 vCPUs (AMD EPYC).", "single points in four functionals, with PBE0's charges and bond orders, in the DFT code, 2 runs (4 to 13 atoms): 35 to 69 s each on 4 vCPUs (AMD EPYC).", "PBE0 single points without and with spin–orbit coupling, in the DFT code (17 atoms): 25 s on 8 vCPUs (AMD EPYC).", "CCSD(T) in a triple-zeta basis, and MP2 in a quadruple-zeta one, in the DFT code (17 atoms): 422 s on 32 vCPUs (AMD EPYC).", "PBE0 single points without and with spin–orbit coupling, in the DFT code, 2 runs (4 to 13 atoms): 27 to 28 s each on 4 vCPUs (AMD EPYC).", "CCSD(T) in a triple-zeta basis, and MP2 in a quadruple-zeta one, in the DFT code, 2 runs (4 to 13 atoms): 80 to 118 s each on 8 vCPUs (AMD EPYC).", "PBE0-D3(BJ) single points of the two unrelaxed fragments, in the DFT code (4 atoms): 10 s on 8 vCPUs (AMD EPYC)."]}